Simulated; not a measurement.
{"formula": "Cs2TcI2Br4", "space_group": "I4/mmm", "property": "magnetic ground state among collinear orders", "method": {"name": "r²SCAN+rVV10", "program": "dft", "known_error": "On insulators without a U in our tests, it told rightly whether a magnet has a net moment or is an antiferromagnet in 124 of 135, missed measured ordered moments by 0.4 μB on average, and gave an order to 9 of 22 that really have none. Its competing phases and elements may have used any of our builds. Put on one zero, their energies agreed within 0.13 meV per atom in nine of ten, but about one magnetic run in fifty ended in another state."}, "notes": ["The moments are spins alone, and a site's is that within a sphere whose radius is about 0.4 of its atom's shortest bond. That holds only a third to three quarters of a 4d or 5d ion's spin.", "The values with spin–orbit coupling rest on a further run, with no atom moved and the spins started along c. All the others leave it out.", "Without a U, the gap in r²SCAN+rVV10 of a compound with moments on an open d shell can be several times too narrow.", "With spin–orbit coupling a gap in r²SCAN+rVV10 is usually too narrow, so it needn't be nearer the real one than the gap without."], "caution": "Some of these results are doubtful; see the notes after them.", "values": {"magnetic_order": "antiferromagnetic", "kind_of_order_is_decided_in_this_method": true, "net_moment_μB_per_formula_unit": 0.0, "site_moments_μB": {"Tc": [2.22, -2.22], "Br": [0.03, -0.03]}, "with_spin_orbit": {"sizes_of_spin_moments_μB": {"Tc": 2.21}}, "without_it_on_the_same_k_points": {"sizes_of_spin_moments_μB": {"Tc": 2.22}}, "list_of_orders": [{"order": "the ground state's order (spins opposed in all of the Tc–Tc pairs at 7.67 Å)", "energy_meV_per_magnetic_atom": -12.7}, {"order": "spins opposed in half of the Tc–Tc pairs at 7.67 Å", "energy_meV_per_magnetic_atom": -8.1}, {"order": "parallel spins", "energy_meV_per_magnetic_atom": 0}, {"order": "no moments", "energy_meV_per_magnetic_atom": 1486}]}, "structure": {"cell": {"a": 7.836, "c": 10.555}, "sites": [["Cs", "4d", 0, 0.5, 0.25], ["Tc", "2a", 0, 0, 0], ["I", "4e", 0, 0, 0.2597], ["Br", "8h", 0.2281, 0.2281, 0]], "relaxed_in": "r²SCAN+rVV10", "starting_structure": "a calculated one from the Alexandria database"}, "ground_state": {"method": "r²SCAN+rVV10", "program": "dft", "energy_above_hull_meV_per_atom": 7}, "notes_on_the_results": {"notes": ["By their coarse meshes of k-points, the list's energies can be several meV off.", "Spins are opposed in all of the Tc–Tc pairs at 7.65 Å and in none at 7.84 Å. The spins form alternating (001) layers, 5.3 Å apart. With its spins parallel, the net moment is 3.00 μB per formula unit, which counts the spin outside the spheres too.", "This is the lowest state found from four collinear starts. The list's distances and energies, per Tc, are from rougher runs with fewer k-points, on the structure relaxed from parallel spins. With the two compared states relaxed and with the full k-points, this state lies 12.9 meV per Tc below parallel spins. In the list, the state at +1486 is a metal."]}}